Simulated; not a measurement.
{"formula": "RbCoVF6", "space_group": "C2/c", "property": "orbital make-up of the electronic states", "method": {"name": "r²SCAN+U (U = 2.3 eV on Co and 1 eV on V), with Löwdin's projections of the states", "program": "our DFT code", "known_error": "In our tests on eleven compounds of Cr to Ni, VASP's U, which acts on other orbitals than our DFT code's, gave the d states 1 to 9 points more of the valence edge, in one made the lowest empty state another band's, and moved the d states' centre up by up to 0.4 eV and the anion's p down by up to 0.6 in the five where those were compared, while another choice of orbitals often changes a share by 10 to 60% of itself."}, "notes": ["Our DFT code projects the states on free atoms' orbitals, made orthogonal by Löwdin's method, and our own script averages over energy, so counts and shares are approximate.", "A shell's centre is the mean energy of the middle 80% of its filled states, over all its element's atoms, and its marks are the means around their 10% and 90% points. Its count includes its share of the bonds, so a formally empty shell has one too.", "What a shell has below the lowest energy that is counted, as in the 2s bands of N, O and F, is left out, so its count can be short.", "Energies are from the valence-band top, and states are counted down to −12 eV, or −17 for Rb 4p. A shell may have gaps between its marks, so its centre is a mean and needn't be a level. Weight in a distant band can pull a mark far out, and the centre too.", "The U lowers the filled states of the shell that it acts on and raises the empty ones, so these figures depend on its size.", "The shares of the highest filled and the lowest empty state are means over any states that are degenerate with them. Those within 0.3 eV can differ, since a flatter band nearby can outweigh that state.", "The rest of the states lies in shells that aren't named, such as most elements' outer s, or in no orbital, as between the atoms. Most metals' empty p shells aren't projected on, so their neighbours' counts and shares take in part of that weight.", "These states are calculated without spin–orbit coupling, which would split Rb 4p.", "The remaining notes are on the crystal's structure and ground state.", "In our tests on five chlorides and bromides, the gap in r²SCAN with a U was up to 1.5 eV too narrow. We have tested no fluoride, whose gap may be several eV too narrow.", "r²SCAN+U can choose the wrong magnetic order, or give one to a crystal that really has none.", "With a U, an order of the d orbitals can distort a crystal far more than it really does."], "caution": "The crystal's structure or ground state is in some doubt; see the notes after the results.", "values": {"filled_shells": {"Rb 4p": {"electrons_per_atom": 6.0, "centre_eV": -10.64, "lower_mark_eV": -10.7, "upper_mark_eV": -10.6}, "Co 3d": {"electrons_per_atom": 7.1, "centre_eV": -2.94, "lower_mark_eV": -6.3, "upper_mark_eV": -0.9}, "V 3d": {"electrons_per_atom": 2.9, "centre_eV": -2.59, "lower_mark_eV": -6.6, "upper_mark_eV": -0.2}, "F 2p": {"electrons_per_atom": 5.7, "centre_eV": -5.08, "lower_mark_eV": -6.6, "upper_mark_eV": -3.6}}, "shares_within_0.3_eV_of_the_valence_band_top_percent": {"V 3d": 78, "F 2p": 18, "Co 3d": 2, "the rest": 2}, "shares_within_0.3_eV_of_the_conduction_band_bottom_percent": {"V 3d": 86, "F 2p": 11, "Co 3d": 1, "the rest": 2}, "shares_of_the_highest_filled_state_percent": {"V 3d": 78, "F 2p": 20, "the rest": 2}, "shares_of_the_lowest_empty_state_percent": {"V 3d": 85, "F 2p": 11, "Co 3d": 3, "the rest": 1}, "other_spins_edge_below_the_valence_band_top_eV": 1.24, "other_spins_edge_above_the_conduction_band_bottom_eV": 1.28, "top_and_bottom_have_opposite_spins": false}, "structure": {"cell": {"a": 10.358, "b": 10.367, "c": 7.229, "beta": 133.98}, "sites": [["Rb", "4e", 0, 0.3631, 0.25], ["Co", "4a", 0, 0, 0], ["V", "4c", 0.25, 0.25, 0], ["F", "4e", 0, 0.0805, 0.25], ["F", "4e", 0, 0.6845, 0.25], ["F", "8f", 0.2021, 0.1287, 0.1453], ["F", "8f", 0.2039, 0.1244, 0.7668]], "relaxed_in": "r²SCAN+U (U = 2.3 eV on Co and 1 eV on V)", "starting_structure": "a guess, made by putting other elements into a known structure and scaling its cell"}, "ground_state": {"method": "r²SCAN+U", "program": "our DFT code", "energy_above_hull_meV_per_atom": 15, "magnetic_order": "ferrimagnetic"}, "notes_on_the_results": {"notes": ["The highest energy at which Rb 4p holds most of the states is −10.57 eV, and the next band begins 3.15 eV above that.", "The remaining notes are on the crystal's structure and ground state.", "The crystal's structure is within 0.1 Å of space group Imma.", "The crystal's relaxation began in space group Imma with 18 atoms in the primitive cell, and didn't keep that symmetry.", "The crystal lies 15 meV per atom above another structure of this formula, one built by analogy with a form of RbCuVF₆, in space group Pnma.", "The electrons with a U may settle in several states, and this is the lowest that a search found in this cell."]}, "run_times": {"this_property": ["Our DFT code, r²SCAN+U single point with density of states (18 atoms, 80 k-points, 891-point k-mesh for the density of states, spin-polarised): 2.6 min on 16 vCPUs (Intel Xeon)."]}}